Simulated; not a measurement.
{"molecule": "TeH(SiMe3)", "what": "The cross section and rate for the ionisation of hydrido(trimethylsilyl)tellurium by electrons, with its polarisability, in the gas", "formula": "C3H10SiTe", "ligands": {"SiMe3": "trimethylsilyl"}, "about": "Each species is calculated as one molecule in vacuum, in its lowest form found. Molecules are chosen to fill series, and some have never been made.", "series": ["The ions of MH(SiMe3), in the gas", "The ions of Te(SiMe3)X, in the gas", "The ions of TeHX, in the gas", "The ions of TeH₂₋ₙ(SiMe3)ₙ, in the gas"], "method": {"structure": "The lowest form found of the neutral, a singlet, from starts that the learned potential OrbMol-v2 proposed. It was relaxed in ωB97X-D3(BJ), in PySCF.", "cross_section": "The binary-encounter-Bethe (BEB) model of Kim and Rudd (Phys. Rev. A 50, 3954), a formula with no fitted constant, on the binding and kinetic energies of Hartree–Fock orbitals from PySCF 2.15.1. Those are in def2-TZVP. The level with the largest share (94%) of the orbital that ωB97X-D3(BJ)'s ion lacks is moved to ωB97M-V's vertical ionisation energy, as is any that lies above that, and the others keep Hartree–Fock's energies, which are often too deep. The rates depend strongly on those levels, so they're rougher than the peak. It's the total over all the ions that a collision gives, but leaves out excitation followed by autoionisation. Orbitals of like energies are listed together. Atoms beyond Ne have that basis uncontracted, and SBKJC core potentials, after Huo and Kim (Chem. Phys. Lett. 319, 576). Ionisation from those cores is left out.", "on_G₀W₀'s_levels": "The same sum, on ωB97X-D3(BJ)'s orbitals in that basis, with their binding energies from PySCF's G₀W₀ (density-fitted, by analytic continuation), and with no level moved. Each estimates a band of the photoelectron spectrum, without spin–orbit coupling, though beyond about 20 eV a real band often breaks up into satellites. Levels that DFT puts deeper than 40 eV only keep DFT's energies, and are marked so. A level's make-up is Löwdin's, in the free atoms' orbitals.", "dipole_and_polarisability": "ωB97M-V without its VV10 term, in PySCF, with all electrons in x2c-TZVPPall and diffuse functions. The polarisability is the electronic part alone, from the dipole in small static fields."}, "checks_against_measurements": ["On 13 measured peak cross sections of main-group molecules (etchants, CO2 and halides of Si, Ga, Ge and Sn), BEB on Hartree–Fock's levels is off by a mean of 1.54 Å² (20.6%), and it misses the limits that were set beforehand (20% in values, 50% in their differences, and 85% of those with the right sign). Its mean signed error is -9.8%, and its largest is 3.71 Å². Its differences between related molecules are 38% off, and 10 of the 11 that are clearly not zero have the right sign. On those 13, BEB on G₀W₀'s levels is off by 22.7%, and misses the limits too. On 7 more (alcohols, oxides of nitrogen and C2H2), which are too few to judge, the two are off by 12.5% and 20.6%, or 16.1% and 19.5% with a rough value for SiMe4.", "The rates, and the cross sections away from the peak, aren't checked.", "On 240 measured photoelectron bands up to 20 eV, of 50 small closed-shell molecules with no metal (matched in order), G₀W₀ is off by a mean of 0.24 eV (1.6%) and at most 1.0 eV, which passes the limit of 3% that was set beforehand. On 58 measured first bands of closed shells, many with heavy atoms, G₀W₀ is off by a mean of 0.15 eV (1.3%) and at most 0.5 eV, which passes the limit of 3% that was set beforehand. Radicals' aren't checked.", "On 16 measured polarisabilities (of hydrides, halides, three metallocenes and OsO4), ωB97M-V is off by a mean of 0.31 Å³ (3.6%), which passes the limit of 6% that was set beforehand, as do its trends. It had no case like this one, so this counts as unchecked."], "vertical_ionisation_energy_eV": {"ωB97M-V": 8.15, "PBE0-D3(BJ)": 8.09, "r²SCAN-D4": 8.07, "B2GP-PLYP-D3(BJ)": 8.13, "CCSD(T)": 8.23}, "Hartree–Fock_orbitals_[binding_eV,kinetic_eV,electrons]": [[8.2, 11.9, 2, "moved to the ionisation energy"], [10.0, 15.6, 2], [11.9, 24.8, 2], [12.1, 27.8, 2], [12.6, 18.1, 2], [14.6, 26.7, 2], [15.0, 25.5, 4], [15.6, 23.5, 6], [17.0, 19.1, 2], [22.1, 10.0, 2], [25.3, 33.0, 4], [26.6, 27.5, 2], [305.0, 435.9, 6]], "BEB_cross_section_Å²": {"10 eV": 0.681, "12 eV": 1.74, "15 eV": 3.83, "20 eV": 8.06, "30 eV": 13.5, "50 eV": 17.3, "70 eV": 17.6, "100 eV": 16.5, "200 eV": 12.4, "500 eV": 7.0, "1000 eV": 4.17}, "its_peak": {"eV": 63, "Å²": 17.6}, "BEB_rate_coefficient_for_Maxwellian_electrons_m³_per_s": {"kT = 2 eV": {"value": 9.4e-16, "with_the_methods'_highest_and_lowest_ionisation_energies": [9e-16, 9.8e-16]}, "kT = 3 eV": {"value": 5.9e-15, "with_the_methods'_highest_and_lowest_ionisation_energies": [5.7e-15, 6e-15]}, "kT = 5 eV": {"value": 3.1e-14, "with_the_methods'_highest_and_lowest_ionisation_energies": [3.1e-14, 3.2e-14]}, "kT = 10 eV": {"value": 1.4e-13, "with_the_methods'_highest_and_lowest_ionisation_energies": [1.4e-13, 1.4e-13]}}, "on_G₀W₀'s_levels": {"G₀W₀_levels_[binding_eV,kinetic_eV,electrons,make-up]": [[8.1, 12.5, 2, "94% Te 5p"], [9.7, 16.4, 2, "62% Te 5p"], [11.2, 27.8, 4, "63% C 2p"], [12.1, 16.7, 2, "38% Te 5p, 33% H 1s"], [13.9, 26.7, 4, "59% C 2p, 38% H 1s"], [14.1, 25.7, 2, "59% C 2p, 37% H 1s"], [14.6, 23.6, 6, "58% C 2p, 33% H 1s"], [15.7, 19.3, 2, "49% C 2p, 23% Si 3s"], [19.3, 10.9, 2, "67% Te 5s"], [22.3, 33.9, 4, "52% C 2s, 37% H 1s"], [23.2, 26.9, 2, "46% C 2s, 31% H 1s"], [279.1, 435.5, 6, "99% C 1s", "DFT's"]], "BEB_cross_section_Å²": {"10 eV": 0.751, "12 eV": 1.98, "15 eV": 4.51, "20 eV": 9.29, "30 eV": 15.3, "50 eV": 19.2, "70 eV": 19.4, "100 eV": 18.1, "200 eV": 13.5, "500 eV": 7.56, "1000 eV": 4.5}, "its_peak": {"eV": 61, "Å²": 19.5}, "BEB_rate_coefficient_for_Maxwellian_electrons_m³_per_s": {"kT = 2 eV": 1.1e-15, "kT = 3 eV": 6.7e-15, "kT = 5 eV": 3.6e-14, "kT = 10 eV": 1.6e-13}, "agreement": "Its first level, at 8.10 eV, is 1% below ωB97M-V's vertical ionisation energy without its spin–orbit shift. Its peak is 10% above that on Hartree–Fock's levels, and its rate at kT = 3 eV is 14% above theirs."}, "in_ωB97M-V": {"dipole_moment_D": 1.95, "mean_polarisability_Å³": 16.1}, "atoms_in_ωB97X-D3(BJ)_Å": "Te 0.000 0.000 0.000; H -0.398 1.228 1.033; C -1.015 -0.129 -3.321; Si -1.243 1.044 -1.883; C -0.515 2.722 -2.264; C -3.047 1.209 -1.430; H -1.426 -1.124 -3.092; H 0.050 -0.245 -3.576; H -1.538 0.258 -4.211; H -0.589 3.389 -1.391; H -1.052 3.194 -3.103; H 0.549 2.636 -2.534; H -3.613 1.664 -2.260; H -3.172 1.848 -0.542; H -3.487 0.226 -1.206", "run_times": ["ωB97X-D3(BJ) relaxations of a neutral species, with its vibrations, and its single points in four functionals and with spin–orbit coupling, and its ions at that structure, its Hartree–Fock orbitals and its dipole in small fields, in PySCF (15 atoms): 386 s on 8 vCPUs (AMD EPYC).", "ωB97X-D3(BJ) single points of a neutral and its cation, with the neutral's Hartree–Fock orbitals and G0W0 levels, in PySCF (15 atoms): 92 s on 4 vCPUs (Intel Xeon)."]}